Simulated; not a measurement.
{"formula": "FePt3", "space_group": "P6_3/mmc", "property": "magnetic moments under pressure", "method": {"name": "r²SCAN, from cells of slightly less and more volume with the shape and atoms relaxed, at 0 K", "program": "dft", "known_error": "In our tests of r²SCAN on three strongly magnetic metals, the net moment's fall with pressure was within 12% of the measured one in two of them, but three times too small in YFe₂, and in 29 crystals whose d ln m/d ln V was 1 or more, another meta-GGA found no magnetic order in half, and typically differed by a factor of two in the rest."}, "notes": ["The values leave out spin–orbit coupling.", "The remaining notes are on the crystal's structure and ground state.", "r²SCAN puts the magnetic metals Cr, Fe and Co too low in energy beside many of their compounds, so one that has been made can seem unstable, most of all where that element is among its competing phases.", "r²SCAN can give a metal moments that are too large, or that the real one lacks, and can choose the wrong order."], "structure": {"cell": {"a": 5.527, "c": 4.454}, "sites": [["Fe", "2c", "1/3", "2/3", 0.25], ["Pt", "6h", 0.832, 0.664, 0.25]], "relaxed_in": "r²SCAN", "starting_structure": "a calculated one from the Alexandria database"}, "values": {"log_moment_slope_with_log_volume": 0.37, "hydrostatic_bulk_modulus_GPa": 243}, "ground_state": {"method": "r²SCAN", "program": "dft", "energy_above_hull_meV_per_atom": 48, "magnetic_order": "ferromagnetic"}, "notes_on_the_results": {"notes": ["With 2% less and more volume (steps of 0.02 in ln V), and the shape and atoms relaxed, in the same magnetic order, the pressure changes by +5.10 and −4.62 GPa, which is a bulk modulus of 243 GPa. Each 1% of volume changes a by 0.35% and c by 0.29%.", "The integral of the spin density's size, which is 1.33 μB per atom, changes by −0.81% when squeezed and by +0.67% when stretched, so d ln m/d ln V is 0.37. The net moment changes by −0.039 and +0.031 μB per formula unit.", "The remaining notes are on the crystal's structure and ground state.", "The crystal lies 48 meV per atom above another structure of this formula, a measured one (COD 9013737) in space group Pm-3m."]}, "run_times": {"this_property": ["r²SCAN relaxation in a fixed cell, 5 runs (8 atoms, 891 k-points, spin-polarised): from 14 s (2 steps) to 18 s (3 steps) on 16 vCPUs (AMD EPYC), summing to 79 s."]}}